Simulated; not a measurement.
{"formula": "SrZn(CN2)2", "space_group": "Cmcm", "property": "band gap", "method": {"name": "HSE06, without phonons or spin–orbit coupling, but for the values that name the coupling", "program": "dft"}, "notes": ["HSE06's band edges were sought on its k-mesh, at points where the ground state's bands lie at or near their edges, and where its own levels pointed to a narrower gap. So a place that symmetry doesn't fix is usually taken from those bands, and is only rough.", "Coordinates of k are in the reciprocal axes of the conventional cell."], "structure": {"cell": {"a": 3.601, "b": 19.968, "c": 6.367}, "sites": [["Sr", "4c", 0, 0.3783, 0.25], ["Zn", "4c", 0, 0.1199, 0.25], ["C", "4a", 0, 0, 0], ["C", "4c", 0, 0.7289, 0.25], ["N", "4c", 0, 0.6659, 0.25], ["N", "4c", 0, 0.7889, 0.25], ["N", "8f", 0, 0.0613, 0.506]], "relaxed_in": "r²SCAN", "starting_structure": "a calculated one from the Open Quantum Materials Database"}, "values": {"band_gap_eV": 4.35, "gap_type": "indirect", "valence_top_at": "Γ", "conduction_bottom_at": "zone-boundary point k = (0, 1, 0)", "least_direct_gap_eV": 4.42, "least_direct_gap_at": "near k = (0, 0.33, 0)", "band_gap_with_spin_orbit_eV": 4.35}, "ground_state": {"method": "r²SCAN", "program": "dft", "energy_above_hull_meV_per_atom": 0, "band_gap_eV": 3.45, "magnetic_order": "none"}, "notes_on_the_results": {"notes": ["Spin–orbit coupling doesn't change the gap in r²SCAN on this structure, and so is taken not to change HSE06's."], "on_the_method": {"known_error": "In our tests on crystals other than halides to which it gave 4 to 6 eV, HSE06 missed 14 measured band gaps by 0.4 eV on average, nearly always too narrow, and 28 edges of absorption by as much, either way."}}, "run_times": {"this_property": ["HSE06 single point with band energies (16 atoms, 36 k-points, bands at 3 k-points): 16 s on 16 vCPUs (AMD EPYC).", "r²SCAN+SOC single point with band energies (16 atoms, 40 k-points, with a search for the band edges over many further k-points): 13 s on 16 vCPUs (AMD EPYC).", "Together these used 7.7 vCPU-minutes.", "Of these, the runs added for a study of the band edges with spin–orbit coupling (methods run: r²SCAN+SOC) used 3.5 vCPU-minutes.", "A calculation may also rest on runs that weren't added for it."]}}